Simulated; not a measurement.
{"formula": "MgCoP", "space_group": "P4/nmm", "property": "Bader charges", "method": {"name": "r²SCAN, with Bader's analysis of the density", "program": "our DFT code", "known_error": "In our tests on over 100 crystals, our DFT code's and VASP's mean charges of an element differed by 0.01 e in the median, and by about 0.3 e at most, in perchlorates, where our DFT code's match a calculation with all the electrons."}, "notes": ["A Bader charge is not an oxidation state: in a salt it's usually smaller, and in an alloy it also counts how the atoms share the space.", "Our own script averages the atoms' charges, and gives any maximum of the density on a bond between two like atoms of a non-metal or metalloid to those atoms.", "Electrons between the atoms, as in an electride, count as an atom's unless the density has a maximum there.", "The remaining notes are on the crystal's structure and ground state.", "r²SCAN puts the magnetic metals Cr, Fe and Co too low in energy beside many of their compounds, so one that has been made can seem unstable, most of all where that element is among its competing phases.", "r²SCAN can give a metal moments that are too large, or that the real one lacks, and can choose the wrong order."], "values": {"mean_charges_e": {"Mg": 1.63, "Co": -0.13, "P": -1.5}, "mean_basin_volumes_Å3": {"Mg": 5.8, "Co": 11.9, "P": 23.7}}, "structure": {"origin_choice": 2, "cell": {"a": 3.772, "c": 5.812}, "sites": [["Mg", "2c", 0.25, 0.25, 0.3301], ["Co", "2a", 0.75, 0.25, 0], ["P", "2c", 0.25, 0.25, 0.7847]], "relaxed_in": "r²SCAN", "starting_structure": "a calculated one from the Alexandria database"}, "ground_state": {"method": "r²SCAN", "program": "our DFT code", "energy_above_hull_meV_per_atom": 59, "magnetic_order": "antiferromagnetic"}, "notes_on_the_results": {"notes": ["The remaining notes are on the crystal's structure and ground state.", "Another structure of this formula, one from OQMD in space group Pnma, lies 6 meV per atom below the crystal."]}, "run_times": {"this_property": ["Our DFT code, r²SCAN single point with Bader charges (12 atoms, 588 k-points, spin-polarised): 16 s on 16 vCPUs (AMD EPYC)."]}}